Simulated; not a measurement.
{"formula": "TlSmW2O8", "space_group": "C2/c", "property": "lattice thermal conductivity", "of": {"temperature_K": 600}, "method": {"name": "the phonons' Boltzmann equation with three-phonon, four-phonon and isotope scattering, and wave-like tunnelling between branches, on forces from r²SCAN", "program": "Our DFT code, phono3py 4.13 and FourPhonon 1.3, with our own scripts for the force constants", "known_error": "In our test of r²SCAN near 300 K on 7 crystals with such strongly damped phonons, it was typically a factor of 1.4 from the measured value, and mostly too low."}, "notes": ["The conductivity is a mean over directions, for the perfect lattice as it is at 0 K, whether or not that survives to this temperature.", "The force constants were fitted to the forces in 70 randomly displaced supercells, with Born charges found by perturbation theory in our DFT code with r²SCAN.", "The strongest bonds set the cubic forces' share, which says little of a loosely held atom.", "The carriers' medians are weighted by the heat that each mode carries, and that of the free path needn't be the product of the other two. These medians follow whichever modes still carry the heat, so more scattering can raise them.", "Branches are counted from the lowest at each wavevector.", "The phonons' mesh has 250 wavevectors, and a listed mode's share of the heat is that of all its equivalent wavevectors together. The modes nearest Γ also stand for the longer waves that the mesh misses, so their shares, and those of the lowest frequencies, depend on the mesh. The four-phonon rates are sampled at random, so the lifetime and share of a mode that is scattered mostly that way can be far off.", "Tunnelling between branches is in the conductivity, and is left out of the shares of the heat and of the medians.", "The 4f levels of Sm, which scatter phonons and hold heat in a real crystal, are left out.", "Wavevectors q are in the reciprocal axes of the conventional cell.", "The vibrations are calculated without spin–orbit coupling, which can shift them with such heavy atoms.", "Our tests of these vibrations against measurement had no crystal with a partly filled 4f shell in the core.", "The remaining notes are on the crystal's structure and ground state.", "Sm is calculated as trivalent, with its 4f electrons held in the core, so their moment and levels are left out. Its PAW file is pslibrary's, regenerated with an added f projector that was set by agreement with VASP.", "Sm's empty 4f level may really lie below the conduction band, and narrow the gap.", "The gap in r²SCAN is usually too narrow, unless a real 4f level lies inside it.", "The ground state's values with spin–orbit coupling are our DFT code's without it, plus the changes that VASP finds in r²SCAN, since our DFT code can't add it with our PAW files that hold 4f electrons in the core."], "caution": "Some of these results are doubtful; see the notes after them.", "values": {"conductivity_W_per_m_K": 1.2, "conductivity_by_axis_W_per_m_K": {"a": 1.3, "b": 0.91, "c": 1.5}, "principal_conductivities_W_per_m_K": [0.91, 1.1, 1.5], "isotopically_pure_conductivity_W_per_m_K": 1.2, "conductivity_in_100_nm_grains_W_per_m_K": 1.1, "conductivity_by_axis_within_one_100_nm_grain_W_per_m_K": {"a": 1.2, "b": 0.85, "c": 1.5}, "frequency_below_which_heat_is_carried_in_100_nm_grains_cm-1": {"50%": 90, "90%": 646}, "percent_of_heat_by_the_lowest_three_branches_in_100_nm_grains": 34, "lattice_thermal_diffusivity_mm2_per_s": 0.42, "isochoric_heat_capacity_MJ_per_m3_K": 2.78, "heat_carriers": {"median_free_path_nm": 1.6, "median_speed_km_per_s": 1.6, "median_lifetime_ps": 1.2, "percent_of_heat_capacity_that_carries_half_the_heat": 4.1}, "frequency_below_which_heat_is_carried_cm-1": {"50%": 77, "90%": 628}, "percent_of_heat_by_frequency_cm-1": {"0 to 100": 55, "100 to 200": 16, "200 to 300": 8, "300 to 400": 7, "400 to 500": 2, "500 to 600": 0, "600 to 700": 3, "700 to 800": 5, "over 800": 3}, "percent_of_heat_by_branch": {"1": 16, "2": 18, "3": 5, "4": 0, "5": 0, "6": 0, "7 to 72": 60}, "modes_that_carry_the_most_heat": [{"branch": 1, "at": "q = (1/5, 1/5, 0)", "equivalent_wavevectors": 4, "frequency_cm-1": 21, "speed_km_per_s": 1.9, "lifetime_ps": 20, "percent_of_heat": 3.1}, {"branch": 2, "at": "q = (0, 1/5, 0)", "equivalent_wavevectors": 2, "frequency_cm-1": 17, "speed_km_per_s": 2.4, "lifetime_ps": 22, "percent_of_heat": 2.4}, {"branch": 2, "at": "q = (1/5, 0, 0)", "equivalent_wavevectors": 2, "frequency_cm-1": 17, "speed_km_per_s": 2.2, "lifetime_ps": 17, "percent_of_heat": 2.3}, {"branch": 2, "at": "q = (1/5, 1/5, 0)", "equivalent_wavevectors": 4, "frequency_cm-1": 23, "speed_km_per_s": 2.0, "lifetime_ps": 12, "percent_of_heat": 2.2}, {"branch": 2, "at": "q = (1/5, 1/5, −1/5)", "equivalent_wavevectors": 4, "frequency_cm-1": 24, "speed_km_per_s": 2.0, "lifetime_ps": 9.8, "percent_of_heat": 2.0}, {"branch": 1, "at": "q = (1/5, 0, −1/5)", "equivalent_wavevectors": 2, "frequency_cm-1": 18, "speed_km_per_s": 2.2, "lifetime_ps": 13, "percent_of_heat": 1.9}, {"branch": 3, "at": "q = (0, 1/5, 0)", "equivalent_wavevectors": 2, "frequency_cm-1": 28, "speed_km_per_s": 4.1, "lifetime_ps": 5.5, "percent_of_heat": 1.7}, {"branch": 2, "at": "q = (1/5, 0, −1/5)", "equivalent_wavevectors": 2, "frequency_cm-1": 22, "speed_km_per_s": 2.2, "lifetime_ps": 10, "percent_of_heat": 1.5}], "heat_capacity_weighted_anharmonic_linewidth_percent_of_frequency": 4.7, "cubic_forces_at_classical_thermal_displacements_percent_of_harmonic": 20, "four_phonon_percent_of_heat_carrying_phonons_scattering": 17, "tunnelling_percent_of_conductivity": 39}, "structure": {"cell": {"a": 10.77, "b": 10.604, "c": 7.599, "beta": 130.62}, "sites": [["Tl", "4e", 0, 0.2055, 0.25], ["Sm", "4e", 0, 0.7728, 0.25], ["W", "8f", 0.1944, 0.4991, 0.7334], ["O", "8f", 0.0252, 0.3941, 0.9744], ["O", "8f", 0.1299, 0.0775, 0.6901], ["O", "8f", 0.1885, 0.4285, 0.4402], ["O", "8f", 0.2313, 0.1567, 0.1324]], "relaxed_in": "r²SCAN", "starting_structure": "a measured one from the Crystallography Open Database"}, "ground_state": {"method": "r²SCAN", "program": "our DFT code", "energy_above_hull_meV_per_atom": 0, "magnetic_order_without_4f_moments": "none"}, "notes_on_the_results": {"notes": ["The direction of the lowest principal value lies along b.", "The conductivity would be 19% higher without four-phonon scattering, and unchanged in the relaxation-time approximation.", "Our own correction for the longest sound waves, which phono3py's mesh samples poorly, gives 7% of the conductivity.", "The grains' walls are taken to scatter every phonon. The conductivity in grains includes 0.45 W/(m K) of tunnelling, which was calculated again with the walls' scattering added to the modes' widths. The values by axis within one grain include tunnelling.", "Tunnelling isn't calculated again for the mean values without four-phonon scattering and with one isotope of each element, but is held at 0.45 W/(m K).", "By the fitted force constants, the lowest optical mode at Γ is 44 cm⁻¹, moving the atoms mostly along a, with 95% of its kinetic energy on Tl; and the lowest mode of the waves that double the cell, at q = (1/2, 1/2, 0), is 37 cm⁻¹, with 65% of its kinetic energy on Tl and 23% on W. Under 40 cm⁻¹ the fit can be off by tens of cm⁻¹, and can hide a weak instability. A mode can be low because its atoms are heavy, so these shares needn't show which atom is held most loosely.", "At 600 K its phonons are strongly damped. Heat then also shifts their frequencies, which is left out, and can change the value by a third or more.", "A separate calculation of its harmonic spectrum, by frozen waves, found no imaginary mode at its own wavevectors."]}, "run_times": {"this_property": ["Drawing of randomly displaced supercells: 2 s on 4 vCPUs (AMD EPYC).", "Our DFT code, r²SCAN single point, 74 runs: from 8 s (72 atoms, 4 k-points) to 31 s (120 atoms, 6 k-points) on 16 vCPUs (AMD EPYC), summing to 18 min.", "Our DFT code, r²SCAN DFPT permittivity and Born charges with their ground state (24 atoms, 3×3×3 k-mesh, 4×4×4 k-mesh for the field's response in a reduced basis): 3.4 min on 16 vCPUs (AMD EPYC).", "phono3py and FourPhonon, phonon Boltzmann transport with three-phonon scattering and randomly sampled four-phonon processes, after a fit of force constants to given forces (24 atoms, 250 three-phonon q-points): 6.7 min on 16 vCPUs (AMD EPYC).", "Together these used 7.4 vCPU-hours."]}}